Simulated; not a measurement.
{"title": "AsH₂C(CH₃)₃(g) → AsHC(CH₃)₃* + H*, at two neighbouring rebonded atoms at a step's foot (bare Si and bare Si) on Si(001)-2×1 with rebonded SB steps", "sort": "dissociative adsorption", "process": "epitaxy on Si from the vapour, or its doping, pretreatment or contamination", "equation": "AsH₂C(CH₃)₃(g) → AsHC(CH₃)₃* + H*", "surface": "Si(001)-2×1 with rebonded SB steps: a strip of the top layer, three dimers long, that repeats every eight surface spacings. The steps cross its dimer rows, and the lower terrace's first atoms are bonded to their edges. It is clean. The site is two neighbouring rebonded atoms at a step's foot (Si and Si), which are bare. In the equation, * marks a group on the surface.", "molecules": ["tert-butylarsine"], "series": [{"series": "dissociative adsorption, as the face changes (reaction: AsH₂C(CH₃)₃(g) → AsHC(CH₃)₃* + H*; crystal: Si; cover of the other sites: none)", "what_changes": "the face", "here": "(001)-2×1 with rebonded SB steps, at two neighbouring rebonded atoms at a step's foot (bare Si and bare Si)"}, {"series": "dissociative adsorption, as the reaction changes (crystal: Si; face: (001)-2×1 with rebonded SB steps; cover of the other sites: none; at two neighbouring rebonded atoms at a step's foot (bare Si and bare Si))", "what_changes": "the reaction", "here": "AsH₂C(CH₃)₃(g) → AsHC(CH₃)₃* + H*"}, {"series": "dissociative adsorption, as the cover of the other sites changes (reaction: AsH₂C(CH₃)₃(g) → AsHC(CH₃)₃* + H*; crystal: Si; face: (001)-2×1 with rebonded SB steps; at two neighbouring rebonded atoms at a step's foot (bare Si and bare Si))", "what_changes": "the cover of the other sites", "here": "none"}, {"series": "dissociative adsorption, as the site changes (reaction: AsH₂C(CH₃)₃(g) → AsHC(CH₃)₃* + H*; crystal: Si; face: (001)-2×1 with rebonded SB steps; cover of the other sites: none)", "what_changes": "the site", "here": "at two neighbouring rebonded atoms at a step's foot (bare Si and bare Si)"}], "method": {"slab": "The slab has 7 atomic layers, and was built at the bulk's r²SCAN+rVV10 lattice constants. Its lowest two layers are held, as is the underside's ending of H. The top's reconstruction and cover were chosen, and weren't tested against others. For this record DFT relaxed all but the 128 held atoms of the slab's 268 (Si₂₀₄H₆₄), in a periodic cell of 15.37 by 30.75 Å at 90° (4.73 nm²) that is 27.5 Å high.", "dft": "Plane-wave PAW DFT in our DFT code, with a cutoff of 510 eV (around which the plane waves fade out), the single k-point (0.25, 0.25), Gaussian smearing of 0.02 eV and a dipole correction. Each gas is one molecule in a box, at the same cutoff. Structures were converged on r²SCAN+rVV10's own forces, to 0.03 eV/Å unless a doubt says otherwise, by our optimiser, in which a learned potential only chooses the next point. Each energy is then a single point with a search for lower electronic states, magnetic ones included. The values in HSE06-D3(BJ), rev-vdW-DF2 and RPBE are such single points on r²SCAN+rVV10's structures, and not those methods' own minima or saddles. RPBE has no dispersion term, so can put a state that dispersion binds, as it does a large adsorbed molecule, far too high.", "search": "Paths were searched with the potential PET-MAD (PET-MAD-S 1.6, learned from r²SCAN without spin), with D3(BJ) added. From 2 choices of reacting atoms it relaxed 112 poses with the bonds half made, tried to climb from 16 of them to saddles, and drove the bonds from 10 other starts, and found 8 paths, repeats included. 5 of the lowest paths were then tried in DFT. The record gives one that runs downhill from the gas if there is one, and otherwise the lowest, preferring those without side reactions. Each saddle has a negative curvature in DFT, and was followed down on both sides. A lower path, or another reaction altogether, may exist. Any barrier between the gas and the path's start wasn't searched for in DFT.", "zero_point_terms": "They are harmonic, from the vibrations of 11 atoms at and around the reacting bonds, with all the others held. Each is for r²SCAN+rVV10's own states, and needn't suit a method whose value is between others. None is given for a value whose free molecule isn't wholly among those atoms.", "warnings": "The optimiser's points go through the program's interface for dynamics, which can warn of a trajectory's energy whenever the search jumps to an unrelated structure. A real change of electronic state at a given structure shows against its single point, and is then listed as a doubt."}, "known_errors": ["This sort of step missed our check against measurements. Against 3 measured activation energies of hydrides' and HCl's sticking on Si(001) and Ge(001), with zero-point terms added and the lowest of our mechanisms for each, r²SCAN+rVV10 was off by 0.33 eV on average (98% of their mean size), and too low in each. On the same structures the error was 0.26 eV (77%) in HSE06-D3(BJ), 0.21 eV (62%) in rev-vdW-DF2, 0.19 eV (57%) in RPBE. An apparent activation energy of sticking is only a rough measure of the saddle's energy from the gas.", "In 94 random steps of this kind, a second search with two to four times the tries found a path more than 0.1 eV lower, or one with no barrier, in 6, where barriers averaged 1.0 eV. Six slower ones hadn't ended, and neither search can find a mechanism that wasn't among its routes.", "On our structures, mostly of non-metals, VASP's single points repeated 133 of r²SCAN+rVV10's barriers to 0.008 eV on average (1% of their mean size), and 159 reaction energies to 0.012 eV (1%). A finer k-mesh moved such values by under 0.01 eV on average (under 1%), and by 0.17 eV at most.", "Energies are electronic ones, extrapolated to no smearing, with no zero-point, thermal or entropy terms and no spin–orbit coupling. They hold for this slab and coverage, and the slab's size wasn't varied for this case."], "doubts": ["Some of these results are doubtful; see the notes after them."], "reacting_bonds": {"site_and_mechanism": "AsHC(CH₃)₃ goes to a surface Si atom and H to the other", "bonds_to_form": ["As269–Si23", "H283–Si24"], "bonds_to_break": ["As269–H283"]}, "outcome": "One saddle was found on the path.", "values": [{"quantity": "barrier", "definition": "The energy of the saddle less that of the path's start.", "eV": {"r²SCAN+rVV10": 0.21, "HSE06-D3(BJ)": 0.24, "rev-vdW-DF2": 0.21, "RPBE": 0.22}, "agreement": "The slab's 3 methods with dispersion span 0.03 eV, or 14% of r²SCAN+rVV10's value.", "zero_point_term_to_add_eV": {"r²SCAN+rVV10": -0.1}}, {"quantity": "saddle's energy from the gas", "definition": "The energy of the saddle less that of the reactants apart. It's negative where the saddle lies below the gas's level.", "eV": {"r²SCAN+rVV10": -1.5, "HSE06-D3(BJ)": -1.73, "rev-vdW-DF2": -1.29, "RPBE": -0.38}, "agreement": "The slab's 3 methods with dispersion agree on the sign, and span 0.44 eV, or 29% of r²SCAN+rVV10's value. RPBE, without dispersion, has the same sign as r²SCAN+rVV10."}, {"quantity": "reverse barrier", "definition": "The energy of the saddle less that of the path's end.", "eV": {"r²SCAN+rVV10": 1.49, "HSE06-D3(BJ)": 1.39, "rev-vdW-DF2": 1.4, "RPBE": 1.32}, "agreement": "The slab's 3 methods with dispersion span 0.10 eV, or 7% of r²SCAN+rVV10's value.", "zero_point_term_to_add_eV": {"r²SCAN+rVV10": -0.09}}, {"quantity": "adsorption energy", "definition": "The energy of the path's start less that of the reactants apart. It's negative where the gas binds. In that state Si23–As269 formed already, though none of the step's bonds has parted. Only places near the reacting sites were searched.", "eV": {"r²SCAN+rVV10": -1.71, "HSE06-D3(BJ)": -1.98, "rev-vdW-DF2": -1.5, "RPBE": -0.6}, "agreement": "The slab's 3 methods with dispersion agree on the sign, and span 0.48 eV, or 28% of r²SCAN+rVV10's value. RPBE, without dispersion, has the same sign as r²SCAN+rVV10."}, {"quantity": "reaction energy", "definition": "The energy of the path's end less that of the reactants apart. It's negative where the step releases energy. The product is the minimum in which this path ends, and may not be the lowest.", "eV": {"r²SCAN+rVV10": -2.99, "HSE06-D3(BJ)": -3.12, "rev-vdW-DF2": -2.69, "RPBE": -1.71}, "agreement": "The slab's 3 methods with dispersion agree on the sign, and span 0.43 eV, or 14% of r²SCAN+rVV10's value. RPBE, without dispersion, has the same sign as r²SCAN+rVV10."}], "rate_constants": {"about": "log₁₀ of rates in s⁻¹ over one saddle at one site, by harmonic transition-state theory. Each takes its method's energies, and r²SCAN+rVV10's quantum vibrations of the atoms that the zero-point terms cover, with those under 50 cm⁻¹ raised to that. The spread is that of the methods with dispersion. It isn't the whole error, since tunnelling, other paths, anharmonic motion and the other atoms' entropy are left out. None is given where a barrier is too low for the theory, or from a molecule that the method binds by under 3kT. They haven't been checked against measurements, and aren't rates of growth or etching.", "tables": [{"of": "From the path's start over the saddle. The molecule can desorb instead, so this doesn't rank gases by how readily they react.", "rates": [{"celsius": 400, "log10_per_second": {"r²SCAN+rVV10": 11.7, "HSE06-D3(BJ)": 11.5, "rev-vdW-DF2": 11.7, "RPBE": 11.7}, "spread_in_decades": 0.2}, {"celsius": 600, "log10_per_second": {"r²SCAN+rVV10": 11.9, "HSE06-D3(BJ)": 11.8, "rev-vdW-DF2": 12.0, "RPBE": 11.9}, "spread_in_decades": 0.2}, {"celsius": 800, "log10_per_second": {"r²SCAN+rVV10": 12.1, "HSE06-D3(BJ)": 12.0, "rev-vdW-DF2": 12.1, "RPBE": 12.1}, "spread_in_decades": 0.1}, {"celsius": 1000, "log10_per_second": {"r²SCAN+rVV10": 12.2, "HSE06-D3(BJ)": 12.1, "rev-vdW-DF2": 12.3, "RPBE": 12.2}, "spread_in_decades": 0.2}]}, {"of": "Backwards from the path's end over the saddle.", "rates": [{"celsius": 400, "log10_per_second": {"r²SCAN+rVV10": 2.4, "HSE06-D3(BJ)": 3.2, "rev-vdW-DF2": 3.1, "RPBE": 3.7}, "spread_in_decades": 0.8}, {"celsius": 600, "log10_per_second": {"r²SCAN+rVV10": 4.9, "HSE06-D3(BJ)": 5.5, "rev-vdW-DF2": 5.4, "RPBE": 5.9}, "spread_in_decades": 0.6}, {"celsius": 800, "log10_per_second": {"r²SCAN+rVV10": 6.4, "HSE06-D3(BJ)": 6.9, "rev-vdW-DF2": 6.9, "RPBE": 7.2}, "spread_in_decades": 0.5}, {"celsius": 1000, "log10_per_second": {"r²SCAN+rVV10": 7.5, "HSE06-D3(BJ)": 7.9, "rev-vdW-DF2": 7.9, "RPBE": 8.2}, "spread_in_decades": 0.4}]}]}, "notes": ["A separate search over sites and conformers found no product of this equation alone that lies more than 0.05 eV below this path's.", "In the potential, 1 of the 8 paths that were found reached the product with no saddle.", "The first path began above the adsorbed complex, and had its top at -1.41 eV from the reactants apart in r²SCAN+rVV10. So the potential also drove the step's bonds from that complex, and DFT tried the lowest of those paths. This record gives the second path. The first's last energy is -2.81 eV.", "HSE06-D3(BJ)'s values are less sure, since the program warned of the surface before the step, the path's start, the saddle and the path's end (dispersion reference change).", "In rev-vdW-DF2 the atoms' moments differ much from r²SCAN+rVV10's in the path's end.", "In RPBE the atoms' moments differ much from r²SCAN+rVV10's in the path's end."], "states": {"about": "All of these are r²SCAN+rVV10's, unless a key names another method. An atom's number is its place in the cell, and a bonded neighbour is any atom within about 1.3 times the sum of the covalent radii, which at a saddle can be a mere contact. Energies count from the surface before the step, with any arriving gas far away. An imaginary wavenumber is from DFT's curvature along a direction that the optimiser's model gave, so its size is a lower limit. Stiff vibrations are the harmonic ones above 1300 cm⁻¹, of the atoms around the reacting bonds alone. Bader's charges are left out where their basins were doubtful, and on a slab with covalent bonds between like atoms, where their signs can mislead. Löwdin's are on another scale, and are too positive by the electrons that their orbitals miss, as their mean shows. Atoms' moments are Hirshfeld's. A slab's gap and edges are those of the whole thin slab at its k-points, surface states and underside included, so they aren't the material's own. Those points omit Γ, so they can overstate even the slab's gap, and serve only to compare states. Where a molecule has no bound empty level, its LUMO is a state of its box. The dipole is the whole cell's, and is positive where its positive end is on top.", "in_order": [{"state": "the surface before the step", "is": "a minimum", "bonded_neighbours_Å": {"Si23": "Si54 2.35, Si55 2.35, Si27 2.47", "Si24": "Si55 2.41, Si56 2.42, Si28 2.52"}, "loewdin_charges_e": {"Si23": 0.2, "Si24": -0.1, "mean of all atoms": 0.04}, "gap_eV": {"r²SCAN+rVV10": 0.39, "HSE06-D3(BJ)": 0.65}, "band_edges_from_the_vacuum_eV": {"r²SCAN+rVV10": {"highest_filled": -5.05, "lowest_empty": -4.66}, "HSE06-D3(BJ)": {"highest_filled": -5.15, "lowest_empty": -4.49}}, "dipole_e_Å": -0.39}, {"state": "the arriving gas", "is": "a molecule of AsC₄H₁₁", "lengths_Å": {"As269–H283": 1.52}, "stiff_vibrations_per_cm": [2159, 2173], "bonded_neighbours_Å": {"As269": "H284 1.52, H283 1.52, C270 2.01", "H283": "As269 1.52"}, "loewdin_charges_e": {"As269": 0.2, "H283": 0.0, "mean of all atoms": 0.03}, "homo_lumo_gap_eV": {"r²SCAN+rVV10": 5.76, "HSE06-D3(BJ)": 5.99}}, {"state": "the path's start", "is": "a minimum", "energy_eV": -1.71, "lengths_Å": {"As269–Si23": 2.4, "H283–Si24": 3.63, "As269–H283": 1.5}, "stiff_vibrations_per_cm": [2241, 2263], "bonded_neighbours_Å": {"Si23": "Si55 2.40, Si54 2.40, Si27 2.51, As269 2.40", "Si24": "Si55 2.41, Si56 2.43, Si28 2.52", "As269": "H283 1.50, H284 1.50, C270 1.99, Si23 2.40", "H283": "As269 1.50"}, "loewdin_charges_e": {"Si23": 0.09, "Si24": -0.19, "As269": 0.55, "H283": 0.05, "mean of all atoms": 0.04}, "gap_eV": {"r²SCAN+rVV10": 0.36, "HSE06-D3(BJ)": 0.64}, "dipole_e_Å": 0.4}, {"state": "the saddle", "is": "a saddle", "energy_eV": -1.5, "lengths_Å": {"As269–Si23": 2.36, "H283–Si24": 2.0, "As269–H283": 1.7}, "angles_deg": {"H283–As269–Si23": 97, "As269–H283–Si24": 142}, "imaginary_wavenumber_per_cm": 601, "stiff_vibrations_per_cm": [2205], "bonded_neighbours_Å": {"Si23": "As269 2.36, Si54 2.40, Si55 2.41, Si27 2.50", "Si24": "Si55 2.40, Si56 2.43, Si28 2.50", "As269": "H284 1.51, H283 1.70, C270 2.00, Si23 2.36", "H283": "As269 1.70"}, "loewdin_charges_e": {"Si23": 0.09, "Si24": -0.13, "As269": 0.42, "H283": 0.02, "mean of all atoms": 0.04}, "gap_eV": {"r²SCAN+rVV10": 0.37, "HSE06-D3(BJ)": 0.65}, "dipole_e_Å": 0.27}, {"state": "the path's end", "is": "a minimum", "energy_eV": -2.99, "lengths_Å": {"As269–Si23": 2.38, "H283–Si24": 1.49, "As269–H283": 3.7}, "stiff_vibrations_per_cm": [2134, 2170], "bonded_neighbours_Å": {"Si23": "As269 2.38, Si55 2.40, Si54 2.41, Si27 2.50", "Si24": "H283 1.49, Si55 2.38, Si56 2.39, Si28 2.47", "As269": "H284 1.52, C270 2.02, Si23 2.38", "H283": "Si24 1.49"}, "loewdin_charges_e": {"Si23": 0.11, "Si24": 0.18, "As269": 0.13, "H283": -0.04, "mean of all atoms": 0.04}, "moments_muB": {"cell": 0.0, "Si21": 0.29, "Si22": -0.2, "Si3": 0.14, "Si1": -0.13}, "gap_eV": {"r²SCAN+rVV10": 0.35, "HSE06-D3(BJ)": 0.64}, "dipole_e_Å": -0.12}]}, "structures": {"about": "Positions in Å of the reacting groups and the atoms that hold them, with the vacuum along +z. The slab is periodic in its plane, so two bonded atoms may be printed a cell apart. The minima and saddles are r²SCAN+rVV10's.", "the path's start": "Si23 7.70 10.65 13.52; Si24 11.48 10.42 14.04; Si27 7.74 13.15 13.55; Si28 11.48 12.90 13.61; Si54 5.66 9.85 12.54; Si55 9.71 9.83 12.52; Si56 13.33 9.81 12.58; As269 7.73 10.04 15.84; C270 7.72 8.14 16.42; C271 7.71 8.11 17.94; H272 6.83 8.59 18.36; H273 8.60 8.59 18.36; H274 7.71 7.07 18.27; C275 8.97 7.50 15.84; H276 8.99 6.44 16.12; H277 9.89 7.96 16.22; H278 8.99 7.55 14.75; C279 6.45 7.51 15.84; H280 6.44 7.56 14.75; H281 5.54 7.99 16.21; H282 6.42 6.46 16.12; H283 8.89 10.66 16.56; H284 6.57 10.66 16.57", "the saddle": "Si23 7.70 10.64 13.58; Si24 11.43 10.45 13.96; Si27 7.75 13.14 13.55; Si28 11.46 12.93 13.60; Si54 5.66 9.84 12.58; Si55 9.66 9.84 12.45; Si56 13.34 9.80 12.59; As269 8.44 10.10 15.75; C270 8.09 8.26 16.43; C271 8.17 8.30 17.95; H272 7.39 8.93 18.38; H273 9.14 8.65 18.30; H274 8.03 7.28 18.34; C275 9.18 7.38 15.84; H276 9.01 6.34 16.12; H277 10.18 7.66 16.18; H278 9.18 7.42 14.74; C279 6.71 7.81 15.95; H280 6.65 7.78 14.86; H281 5.91 8.47 16.31; H282 6.51 6.80 16.32; H283 10.11 10.25 15.45; H284 7.90 11.03 16.80", "the path's end": "Si23 7.68 10.57 13.75; Si24 11.50 10.53 13.72; Si27 7.74 13.07 13.56; Si28 11.47 13.00 13.58; Si54 5.72 9.85 12.56; Si55 9.59 9.81 12.51; Si56 13.43 9.81 12.50; As269 7.96 10.19 16.08; C270 7.74 8.19 16.31; C271 7.57 7.97 17.81; H272 6.66 8.44 18.18; H273 8.42 8.37 18.37; H274 7.51 6.90 18.02; C275 9.03 7.54 15.82; H276 8.99 6.46 15.98; H277 9.91 7.92 16.34; H278 9.18 7.71 14.75; C279 6.54 7.64 15.56; H280 6.66 7.76 14.48; H281 5.61 8.12 15.86; H282 6.45 6.56 15.76; H283 11.53 10.04 15.12; H284 6.50 10.54 16.35"}, "notes_on_the_results": {"doubts": ["Each slab's structure was made without spin, and wasn't made again where a single point found a lower state, to keep the steps buckled. ", "The single point of the path's end has a force of 0.18 eV/Å, where the run that made its structure had 0.02. That run had no spin, and the single point has moments."]}, "run_times": ["relaxations with the learned potential PET-MAD and D3(BJ) (268 atoms): 100 s on 8 vCPUs (AMD EPYC).", "r²SCAN+rVV10 relaxation in our DFT code, with the learned potential PET-MAD choosing the steps, 12 runs (268 to 284 atoms): 184 to 947 s each on 16 vCPUs (AMD EPYC, Intel Xeon).", "a run of our DFT code that needed more memory, 19 runs (268 to 284 atoms): 148 to 397 s each on 16 vCPUs (AMD EPYC, AMD EPYC 9755, Intel Xeon 6975P-C).", "r²SCAN+rVV10 single point in our DFT code, with a search for lower electronic states, 18 runs (268 to 284 atoms): 378 to 5,552 s each on 32 vCPUs (AMD EPYC, AMD EPYC 9755, Intel Xeon, Intel Xeon 6975P-C).", "search for the step's paths with the learned potential PET-MAD and D3(BJ) (284 atoms): 9,030 s on 16 vCPUs (AMD EPYC).", "r²SCAN+rVV10 relaxation of a molecule in our DFT code, with the learned potential PET-MAD choosing the steps (16 atoms): 36 s on 8 vCPUs (AMD EPYC).", "r²SCAN+rVV10 single point of a molecule in our DFT code, with a search for lower electronic states (16 atoms): 24 s on 8 vCPUs (AMD EPYC).", "r²SCAN+rVV10 search for saddles and their ends in our DFT code, with the learned potential PET-MAD choosing the steps, 2 runs (284 atoms): 6,312 to 11,293 s each on 16 vCPUs (AMD EPYC, AMD EPYC 9755).", "search for the lowest product with the learned potential PET-MAD and D3(BJ) (284 atoms): 1,118 s on 16 vCPUs (Intel Xeon).", "rev-vdW-DF2 single point in our DFT code, with a search for lower electronic states, 2 runs (268 to 284 atoms): 304 to 363 s each on 32 vCPUs (AMD EPYC).", "RPBE single point in our DFT code, with a search for lower electronic states (284 atoms): 660 s on 32 vCPUs (Intel Xeon).", "HSE06-D3(BJ) single point in our DFT code, with a search for lower electronic states (284 atoms): 125 s on one H100.", "rev-vdW-DF2 single point of a molecule in our DFT code, with a search for lower electronic states (16 atoms): 18 s on 8 vCPUs (AMD EPYC).", "RPBE single point of a molecule in our DFT code, with a search for lower electronic states (16 atoms): 15 s on 8 vCPUs (AMD EPYC).", "HSE06-D3(BJ) single point of a molecule in our DFT code, with a search for lower electronic states (16 atoms): 27 s on 8 vCPUs (AMD EPYC).", "RPBE single point in our DFT code, with a search for lower electronic states (268 atoms): 730 s on 16 vCPUs (AMD EPYC).", "HSE06-D3(BJ) single point in our DFT code, with a search for lower electronic states (268 atoms): 69 s on one H200.", "rev-vdW-DF2 single points on 3 structures in our DFT code, with a search for lower electronic states, 2 runs (284 atoms): 805 to 2,055 s each on 32 vCPUs (AMD EPYC, AMD EPYC 9755).", "RPBE single points on 3 structures in our DFT code, with a search for lower electronic states, 2 runs (284 atoms): 1,316 to 1,665 s each on 32 vCPUs (AMD EPYC, AMD EPYC 9755).", "HSE06-D3(BJ) single points on 3 structures in our DFT code, with a search for lower electronic states (284 atoms): 11,120 s on 32 vCPUs (Intel Xeon).", "r²SCAN+rVV10 force constants by finite differences in our DFT code, 7 runs (268 to 284 atoms): 2,090 to 7,281 s each on 16 vCPUs (AMD EPYC, AMD EPYC 9755, Intel Xeon).", "r²SCAN+rVV10 force constants by finite differences in our DFT code (16 atoms): 74 s on 8 vCPUs (AMD EPYC).", "search for paths from the adsorbed complex with the learned potential PET-MAD and D3(BJ) (284 atoms): 5,362 s on 8 vCPUs (AMD EPYC).", "r²SCAN+rVV10 search for a saddle in our DFT code, with the learned potential PET-MAD choosing the steps, 2 runs (284 atoms): 1,980 to 2,504 s each on 16 vCPUs (AMD EPYC 9755).", "HSE06-D3(BJ) single points on 3 structures in our DFT code, with a search for lower electronic states (284 atoms): 295 s on one H100."]}